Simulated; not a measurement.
{"material": "amorphous SiO₂/largely crystalline HfO₂ with an oxide layer of 75% Al and 25% La", "family": "dipole layers between amorphous silica and largely crystalline hafnia", "design": {"dopant": "Al", "codopant": "La", "share": 25}, "added_cations_1e14_per_cm2": {"Al": 5.44, "La": 1.81}, "method": "Learned potentials made this structure. NEP89 quenched the two films, and PET-MAD relaxed them, and then, with every mass set to 25 u, melted the middle of the stack at 5000 K, held it at 3200 K for 4.5 ps, cooled it to 1400 K in 9 ps and then to 100 K, and relaxed it. r²SCAN at 500 eV (PAW, Γ point, dipole correction) then relaxed it for up to 12 steps, towards 0.12 eV/Å. Atoms tagged 0 stayed where the potentials put them, and those tagged 2 moved as one body. The undoped stacks' and crystalline oxides' values were calculated beforehand in the DFT code, with the same PAW files. A threshold shift is the vacuum step of a blank, which is the same stack with a layer of HfO₂, less this stack's.", "check_against_measurements": "This method missed its check: for six elements, differences between mean shifts were 0.32 V off, where 0.25 was allowed and predicting no change gives 0.44. That supports a large change's direction, and not its size. The other quantities are unchecked. Measured with Al alone, in other stacks: +40 mV for each 10¹⁴/cm² (Suarez-Segovia et al., IEEE Electron Device Letters), and +0.12 V for 0.56 nm of its oxide (Zheng et al., IEEE Transactions on Electron Devices, 2022).", "limits": "There is no silicon channel, gate metal or fixed charge, and the layer was put at the interface by hand. The potentials have no explicit long-range electrostatics. PET-MAD's energies favour large dipoles more than r²SCAN's do, so it probably exaggerates differences between layers. The slab's free faces can set its gap. The melt's height is fixed by an assumed volume for each oxide, which the added thickness mostly repeats.", "note": "This is one small glass. Its step scatters from glass to glass by 0.6 to 1.2 V, depending on the layer, so only the mean of many is a prediction. A state's shares are as the DFT code divides it among the atoms, and another division would give other shares.", "zero_of_the_shifts": "The blank only adds HfO₂ to HfO₂, which should shift nothing, yet its vacuum step lies 0.26 ± 0.05 V from that of the stack with no layer, for an unknown cause. So the zero of these shifts is unsure by about that much, and those from the blank were mostly more negative than the measured ones. This layer's mean shift is negative from the blank and positive from the stack with no layer, so the calculation doesn't show which way it moves a threshold.", "threshold_shift_of_all_cells_V": {"mean": -0.22, "standard_error": 0.081, "cells": 126, "mean_from_the_stack_with_no_layer": 0.052}, "r2SCAN": {"vacuum_step_hafnia_less_silica_eV": -0.815, "slab_gap_eV": 4.355, "highest_filled_state_shares": {"O": 0.9, "Si": 0.0, "Hf": 0.03, "Al": 0.0, "La": 0.07}, "lowest_empty_state_shares": {"O": 0.4, "Si": 0.0, "Hf": 0.6, "Al": 0.0, "La": 0.0}, "threshold_shift_V": -1.57, "largest_force_left_eV_per_angstrom": 0.115, "dopants": {"Al": {"effective_coordination_number": 3.78, "oxygen_bond_angstrom": 1.768, "share_of_its_oxygens_on_Si": 0.65, "share_of_its_oxygens_on_Hf": 0.18}, "La": {"effective_coordination_number": 3.62, "oxygen_bond_angstrom": 2.293, "share_of_its_oxygens_on_Si": 0.5, "share_of_its_oxygens_on_Hf": 0.3}}, "Si_O_Si_bridges": 40, "oxygens_on_one_Si": 16, "O_O_bonds": 0}, "structure_from_the_learned_potentials": {"cell_angstrom": [10.5, 10.5, 29.0], "elements": "O Si Si Si O O O Si O O O Si Si O Si O Si Si Si O Si O O Si O O O Si Si O O O O O Si O O Si O O Si O O O O Si O O Si O O O O Si O Si O O O Si Si O O Si O O O O O O O O Hf O O Hf O O O O Hf O O Hf Hf O Hf O O O Hf O Hf O O O O O Hf O Hf O O O Hf O O Hf O O Hf Hf O O Hf O O O O Hf Hf O O O O Hf O Hf O O Hf O O O Hf O O O Hf O Hf O O Hf O Al O O O O Al O O La Al O Al Al O O Al O O La", "tags": "11100011111001000110111001011001110001011000001100101011000001110010000121212211121221122211111221212111221211112122221122111122221211222222112111111111111111111111", "positions_angstrom": [[1.258, 2.693, 10.276], [3.773, 4.554, 11.484], [6.752, 6.907, 9.232], [1.159, 3.825, 6.088], [6.919, 7.622, 6.104], [6.469, 1.469, 6.325], [9.79, 4.328, 10.037], [8.2, 4.289, 10.486], [9.728, 8.573, 11.468], [0.432, 4.541, 13.774], [4.037, 9.228, 11.211], [8.874, 3.632, 6.413], [10.361, 4.846, 8.589], [4.719, 0.482, 12.956], [3.841, 4.795, 5.892], [1.033, 4.197, 7.675], [7.846, 0.888, 7.002], [7.408, 1.109, 10.074], [4.325, 10.412, 10.139], [4.77, 3.497, 5.493], [8.105, 5.544, 13.45], [8.635, 0.27, 10.777], [3.163, 9.095, 13.936], [8.081, 8.376, 6.987], [1.217, 0.791, 8.325], [8.328, 4.637, 12.064], [1.856, 8.238, 7.505], [4.29, 9.45, 12.833], [9.93, 9.729, 10.414], [8.982, 2.022, 6.707], [10.392, 9.069, 8.957], [4.39, 3.331, 12.319], [6.387, 7.494, 10.71], [6.524, 6.031, 13.228], [2.26, 1.358, 7.222], [3.602, 4.779, 7.491], [3.718, 9.927, 8.715], [6.901, 10.443, 16.239], [2.317, 4.683, 5.299], [7.608, 2.733, 10.36], [1.613, 1.218, 9.906], [7.567, 8.204, 8.547], [1.594, 2.268, 6.073], [10.159, 4.002, 5.462], [4.715, 6.122, 5.57], [6.066, 3.047, 6.376], [4.523, 5.994, 11.678], [5.836, 0.571, 10.242], [0.318, 7.854, 7.981], [0.245, 6.421, 8.754], [8.83, 6.969, 13.544], [8.157, 9.908, 6.446], [10.312, 0.136, 17.073], [4.162, 3.597, 8.433], [6.068, 1.314, 16.31], [5.752, 6.929, 12.093], [7.372, 3.883, 5.852], [3.384, 2.216, 8.034], [7.768, 0.681, 8.588], [3.17, 9.232, 7.339], [5.41, 7.195, 6.58], [3.977, 4.107, 9.925], [7.394, 5.448, 9.657], [1.679, 6.379, 16.184], [5.585, 6.609, 8.095], [2.811, 0.039, 6.446], [0.714, 0.182, 10.797], [9.612, 7.793, 6.86], [8.996, 4.578, 7.736], [4.389, 8.449, 6.648], [5.712, 3.369, 7.948], [5.387, 8.223, 13.054], [4.235, 10.482, 23.272], [2.636, 6.051, 14.909], [5.708, 10.484, 21.887], [3.364, 10.494, 19.606], [2.943, 8.74, 23.644], [8.228, 6.982, 21.693], [4.665, 7.121, 17.88], [7.134, 8.789, 20.065], [0.691, 1.739, 18.32], [8.231, 3.483, 21.694], [10.249, 7.005, 18.218], [4.235, 3.483, 23.275], [6.819, 5.236, 22.178], [4.886, 10.476, 18.28], [0.551, 5.055, 18.414], [5.702, 6.984, 21.885], [0.136, 1.732, 23.695], [0.136, 8.734, 23.697], [5.762, 1.913, 18.21], [9.611, 5.174, 19.83], [8.464, 3.468, 19.549], [7.065, 1.714, 19.974], [1.846, 5.247, 20.031], [2.982, 10.484, 21.686], [5.383, 8.732, 23.7], [1.814, 8.541, 19.763], [9.487, 3.483, 23.275], [4.372, 8.642, 19.879], [1.569, 5.237, 22.173], [1.881, 3.386, 18.076], [7.148, 3.504, 18.084], [9.882, 3.418, 17.961], [1.572, 1.735, 22.172], [0.451, 6.986, 21.882], [1.027, 7.416, 13.351], [6.822, 1.733, 22.18], [2.255, 6.267, 17.699], [9.639, 1.582, 19.621], [5.871, 8.685, 18.402], [8.613, 6.998, 19.568], [5.707, 3.484, 21.888], [7.149, 5.221, 20.027], [1.572, 8.736, 22.17], [0.456, 10.485, 21.881], [0.134, 5.234, 23.698], [5.381, 5.234, 23.701], [10.106, 2.218, 15.061], [3.274, 3.516, 19.559], [9.485, 6.984, 23.274], [8.233, 10.477, 21.694], [4.408, 5.277, 19.737], [7.448, 10.318, 17.856], [4.618, 3.525, 17.977], [8.349, 0.037, 19.633], [2.98, 3.486, 21.691], [9.49, 10.481, 23.274], [8.194, 5.236, 23.648], [8.196, 1.736, 23.649], [0.626, 8.896, 18.113], [2.94, 5.239, 23.644], [6.047, 9.032, 16.241], [4.333, 1.803, 19.818], [6.821, 8.734, 22.178], [2.976, 6.993, 21.688], [0.455, 3.486, 21.882], [2.944, 1.736, 23.643], [4.232, 6.985, 23.273], [5.384, 1.733, 23.7], [3.283, 6.933, 19.507], [1.802, 1.732, 20.051], [8.194, 8.733, 23.651], [5.924, 5.218, 18.214], [0.446, 5.284, 16.244], [1.627, 5.728, 13.391], [7.247, 7.017, 18.164], [3.223, 1.082, 10.56], [1.996, 0.035, 18.129], [2.278, 4.929, 11.98], [9.925, 8.197, 13.117], [0.036, 9.648, 14.22], [8.127, 10.463, 15.227], [5.086, 7.0, 15.37], [3.654, 1.781, 12.487], [5.94, 5.368, 16.257], [10.003, 4.018, 15.192], [9.779, 0.484, 15.372], [9.651, 9.03, 19.465], [8.426, 4.617, 14.705], [1.562, 8.734, 14.438], [2.075, 1.768, 13.1], [1.362, 8.031, 16.1], [0.31, 2.688, 12.383]]}, "structure_after_r2SCAN": {"cell_angstrom": [10.5, 10.5, 29.0], "elements": "O Si Si Si O O O Si O O O Si Si O Si O Si Si Si O Si O O Si O O O Si Si O O O O O Si O O Si O O Si O O O O Si O O Si O O O O Si O Si O O O Si Si O O Si O O O O O O O O Hf O O Hf O O O O Hf O O Hf Hf O Hf O O O Hf O Hf O O O O O Hf O Hf O O O Hf O O Hf O O Hf Hf O O Hf O O O O Hf Hf O O O O Hf O Hf O O Hf O O O Hf O O O Hf O Hf O O Hf O Al O O O O Al O O La Al O Al Al O O Al O O La", "tags": "11100011111001000110111001011001110001011000001100101011000001110010000121212211121221122211111221212111221211112122221122111122221211222222112111111111111111111111", "positions_angstrom": [[1.142, 2.595, 10.303], [3.648, 4.494, 11.468], [6.746, 6.903, 9.222], [1.159, 3.825, 6.088], [6.919, 7.622, 6.104], [6.469, 1.469, 6.325], [9.77, 4.324, 10.025], [8.178, 4.269, 10.433], [9.544, 8.511, 11.393], [0.205, 4.292, 13.609], [3.967, 9.177, 11.172], [8.874, 3.632, 6.413], [10.361, 4.846, 8.589], [4.552, 0.374, 12.989], [3.841, 4.795, 5.892], [1.033, 4.197, 7.675], [7.846, 0.888, 7.002], [7.384, 1.099, 10.067], [4.3, 10.393, 10.152], [4.77, 3.497, 5.493], [7.957, 5.393, 13.41], [8.665, 0.328, 10.776], [2.99, 8.882, 13.826], [8.081, 8.376, 6.987], [1.217, 0.791, 8.325], [8.227, 4.544, 12.016], [1.856, 8.238, 7.505], [4.156, 9.337, 12.806], [9.892, 9.691, 10.405], [8.982, 2.022, 6.707], [10.392, 9.069, 8.957], [4.198, 3.281, 12.364], [6.309, 7.443, 10.693], [6.396, 5.907, 13.151], [2.26, 1.358, 7.222], [3.602, 4.779, 7.491], [3.718, 9.927, 8.715], [6.683, 10.085, 16.025], [2.317, 4.683, 5.299], [7.568, 2.723, 10.3], [1.588, 1.153, 9.916], [7.567, 8.204, 8.547], [1.594, 2.268, 6.073], [10.159, 4.002, 5.462], [4.715, 6.122, 5.57], [6.066, 3.047, 6.376], [4.393, 5.944, 11.669], [5.824, 0.537, 10.262], [0.318, 7.854, 7.981], [0.245, 6.421, 8.754], [8.692, 6.808, 13.509], [8.157, 9.908, 6.446], [10.062, -0.18, 16.908], [4.162, 3.597, 8.433], [5.835, 0.944, 16.087], [5.645, 6.86, 12.05], [7.372, 3.883, 5.852], [3.384, 2.216, 8.034], [7.768, 0.681, 8.588], [3.17, 9.232, 7.339], [5.41, 7.195, 6.58], [3.976, 4.051, 9.933], [7.398, 5.452, 9.621], [1.438, 6.09, 16.02], [5.585, 6.609, 8.095], [2.811, 0.039, 6.446], [0.726, 0.064, 10.804], [9.612, 7.793, 6.86], [8.996, 4.578, 7.736], [4.389, 8.449, 6.648], [5.712, 3.369, 7.948], [5.282, 8.136, 13.019], [4.026, 10.106, 23.045], [2.389, 5.783, 14.742], [5.498, 10.107, 21.66], [3.145, 10.113, 19.382], [2.733, 8.363, 23.417], [8.018, 6.605, 21.465], [4.452, 6.757, 17.664], [6.926, 8.422, 19.833], [0.47, 1.396, 18.113], [8.021, 3.106, 21.466], [10.018, 6.657, 18.02], [4.026, 3.106, 23.047], [6.61, 4.859, 21.951], [4.646, 10.097, 18.043], [0.328, 4.715, 18.233], [5.493, 6.607, 21.657], [-0.073, 1.356, 23.468], [-0.074, 8.357, 23.47], [5.532, 1.54, 17.987], [9.386, 4.817, 19.631], [8.239, 3.108, 19.324], [6.839, 1.337, 19.747], [1.639, 4.88, 19.816], [2.772, 10.107, 21.459], [5.174, 8.355, 23.473], [1.612, 8.194, 19.556], [9.278, 3.106, 23.048], [4.177, 8.273, 19.674], [1.359, 4.86, 21.946], [1.656, 3.042, 17.858], [6.921, 3.124, 17.861], [9.659, 3.084, 17.748], [1.363, 1.358, 21.944], [0.242, 6.609, 21.655], [0.831, 7.222, 13.194], [6.613, 1.356, 21.953], [2.028, 5.963, 17.519], [9.416, 1.232, 19.403], [5.659, 8.32, 18.184], [8.383, 6.64, 19.344], [5.498, 3.107, 21.66], [6.931, 4.854, 19.79], [1.362, 8.359, 21.943], [0.247, 10.108, 21.654], [-0.076, 4.858, 23.47], [5.171, 4.858, 23.473], [9.867, 1.949, 14.91], [3.055, 3.148, 19.332], [9.276, 6.607, 23.047], [8.024, 10.1, 21.467], [4.196, 4.909, 19.517], [7.222, 9.959, 17.637], [4.388, 3.152, 17.755], [8.136, -0.317, 19.414], [2.77, 3.109, 21.463], [9.28, 10.104, 23.046], [7.984, 4.859, 23.421], [7.987, 1.359, 23.422], [0.404, 8.553, 17.931], [2.73, 4.862, 23.416], [5.842, 8.67, 16.022], [4.111, 1.427, 19.586], [6.611, 8.357, 21.95], [2.766, 6.616, 21.461], [0.245, 3.109, 21.655], [2.734, 1.359, 23.416], [4.023, 6.608, 23.046], [5.174, 1.356, 23.473], [3.087, 6.571, 19.304], [1.587, 1.372, 19.825], [7.984, 8.356, 23.423], [5.699, 4.843, 17.986], [0.231, 4.978, 16.078], [1.373, 5.519, 13.229], [7.03, 6.647, 17.93], [3.19, 1.058, 10.566], [1.77, -0.321, 17.914], [2.133, 4.879, 11.822], [9.744, 8.041, 13.019], [-0.121, 9.445, 14.098], [7.925, 10.151, 15.022], [4.813, 6.646, 15.186], [3.511, 1.706, 12.544], [5.683, 4.993, 16.033], [9.79, 3.754, 15.057], [9.556, 0.209, 15.228], [9.436, 8.678, 19.266], [8.229, 4.424, 14.64], [1.39, 8.501, 14.309], [1.915, 1.606, 13.088], [1.126, 7.735, 15.934], [0.082, 2.354, 12.337]]}, "run_times": ["melt and quench of 2 cells with the learned potential PET-MAD, 64 runs (164 atoms): 3,128 to 5,920 s each on 4 vCPUs (AMD EPYC).", "r²SCAN relaxation, 128 runs (164 atoms): 128 to 1,549 s each on 16 vCPUs (AMD EPYC, Intel Xeon).", "HSE06 single point, 4 runs (164 atoms): 584 to 747 s each on 16 vCPUs (Intel Xeon)."]}